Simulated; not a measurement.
{"fragment": "AlH(CH3)", "formula": "AlCH4", "covered_by": "CH3*, 7 in the cell, or 6.5 a nm²", "face": "RuAl(100)", "about": "Part of a network of reactions for the thermal atomic layer deposition of RuAl on itself. The slab was cut from the crystal at rev-vdW-DF2's lattice (a = 2.993 Å), and is 8.8 Å thick, with its lowest 57% of atoms held and Al outermost. In rev-vdW-DF2 it had the lowest surface energy of 8 endings of 5 low-index faces that aren't polar, each in its smallest cell, at chemical potentials midway between those of the film's equilibria with its two neighbouring solids. In rev-vdW-DF2's tests of this slab with Cl, CO and an adatom, a finer k-mesh than the energies' moved an energy of adsorption by up to 0.02 eV (0.9%), a wider cell (where the site was the same) by 0.02 eV (0.9%), and more held layers by 0.02 eV (1.2%), where the percentages are of those energies' mean size.", "method": "Plane-wave PAW DFT in our DFT code. rev-vdW-DF2 made the structures and vibrations, from starts that learned potentials proposed, and r²SCAN+rVV10, optB88-vdW and RPBE are single points on those structures. optB88-vdW is close kin to rev-vdW-DF2, so their agreement shows little. RPBE has no dispersion, so it binds large fragments too weakly, to the slab and to each other. A star marks what is adsorbed. Energies are electronic, with no zero-point energy unless they say so. PET-MAD ran with D3 dispersion. The slab is Al48Ru36, with its lowest 48 atoms held, in a cell of 1.07 nm² by 25 Å, with a dipole correction. Its k-mesh is 2×2 shifted for structures and 3×3 for energies, which are extrapolated from a Gaussian smearing of 0.2 eV. Each energy had a search for lower electronic states. rev-vdW-DF2's also tested for a magnet, and the other methods have spin only where it found one. In a bond or a structure the slab's atoms are marked (s) and the layer's (l), and z is from the slab's highest atom under the layer alone. Atoms count as bonded within 1.22 times the sum of their covalent radii plus 0.1 Å, and hollows of different stacking aren't told apart. Wavenumbers are with the slab held still, so by the reduced mass the stretch of a bond to one of its atoms is too low, by up to about half where that atom is much the lighter. The layer is held still too, so the stretch of a heavy atom's bond to one of its light atoms can be several times too low. The layer's copies are spectators, and whatever the equation names is added to them. Every structure has that same count, which stay whole on the slab but are arranged anew, and its energy is taken against the layer alone, as its own search arranged it, which needn't be the lowest way. What is added can squeeze the spectators into the rest of a small cell, which can cost more than on a wide face at this coverage. Only a metal atom that is added, bare or in a complex, may bond to spectators, and not if one of its ligands is their like. Any other bond to one counts as another species, and so as another step. Whether such a layer would form, or last at a process's temperature, isn't tested here.", "the_layer_alone_in_rev-vdW-DF2": {"copies_by_their_bonds": {"C to 1 Al": 7}}, "known_errors": ["Against 9 binding energies of H, O and small molecules on Ru, Rh and Ir, derived from measurements, the mean absolute error was 0.33 eV (29% of the mean size) in rev-vdW-DF2, 0.49 (43%) in r²SCAN+rVV10, 0.33 (29%) in optB88-vdW and 0.29 (25%) in RPBE. In rev-vdW-DF2, all of them were too strong. RPBE's error is mostly that of NH₃ and two alkanes, which it binds too weakly or not at all. In rev-vdW-DF2, 7 differences between them of over 0.2 eV (0.61 on average) were 25% off, and 100% had the right sign. So rev-vdW-DF2 missed our pass mark (0.2 eV and 25%, with differences under 50% off and 85% right in sign). Trends between faces are barely tested. No measured case had a halogen, a precursor or a large ligand, or was on Mo or a compound.", "In all 26 whole reactions that were checked against tabulated enthalpies (of metal halides, carbonyls and RuO₄), all four methods put the way from the gaseous precursor to the film too far uphill, by a mean 1.6 to 1.9 eV a molecule (47% to 57% of the mean size). Their spread doesn't show this error, and how it's shared among the steps is unknown.", "That check is of clean faces. Among spectators only two values were checked, water's binding among O on Ru and CO's barrier to burning among O on Rh (with 0.44 of a layer, against the measured 0.5), and the mean absolute error was 0.18 eV (20% of the mean size) in rev-vdW-DF2, 0.33 (37%) in r²SCAN+rVV10, 0.18 (21%) in optB88-vdW and 0.27 (30%) in RPBE. These are too few for a pass.", "A lower arrangement may exist. A fragment that is no step's reactant has seldom had such a start.", "Of 161 random states and tops on covered faces, a search twice as long from another seed found one lower by over 0.1 eV for 29 (18%), by 1.12 eV at most, and only a higher one for 25. It found one for 1 of the 2 that had none.", "In 14 random cases with no spin in the narrower cells, VASP's r²SCAN+rVV10 gave the saddles' heights over their two ends within 0.008 eV of this program's on average (1.0% of their mean size), and 0.04 eV at worst."], "search": "The learned potential PET-MAD relaxed 68 starts, and then 32 changes to the lowest. Some were set aside, as it bonded to a spectator (55 starts); a spectator rose out of contact with the slab (3 starts). Another learned potential relaxed the lowest again. DFT relaxed 2 of the proposed structures.", "reaction": "Al(solid) + CH4(g) → AlH(CH3)*", "its_energy_eV": {"covered": {"rev-vdW-DF2": 0.51, "r²SCAN+rVV10": 0.44, "optB88-vdW": 0.38, "RPBE": 1.34, "range": "0.96 eV, 144% of their mean size (0.13 eV without RPBE)", "signs": "agree"}, "clean": {"rev-vdW-DF2": 0.2, "r²SCAN+rVV10": 0.22, "optB88-vdW": 0.05, "RPBE": 0.54}}, "rise_from_the_clean_face_eV": {"rev-vdW-DF2": 0.32, "r²SCAN+rVV10": 0.22, "optB88-vdW": 0.33, "RPBE": 0.8, "range": "0.58 eV, 139% of their mean size (0.11 eV without RPBE)", "signs": "agree"}, "in_rev-vdW-DF2": {"bonded": "Al to 4 Al and 1 Ru; H to 1 Al", "bonded_on_the_clean_face": "Al to 4 Al and 1 Ru; H to 1 Al", "bonds_to_the_slab_Å": {"Al1–Al(s)": [2.58, 2.73, 2.9, 2.97], "Al1–Ru(s)": [2.58], "H6–Al(s)": [1.7]}, "own_bonds_Å": {"Al1–C2": 1.97, "C2–H3": 1.1, "C2–H4": 1.1, "C2–H5": 1.1, "Al1–H6": 1.76}, "bader_charge_e": 0.3, "bader_charges_e": {"Al1": 1.8, "C2": -0.71, "H3": 0.02, "H4": 0.02, "H5": 0.01, "H6": -0.84}, "work_function_eV": {"the_layer_alone": 5.05, "with_it": 4.86}, "wavenumbers_cm-1": "93 150 163 183 218 231 587 619 630 691 1169 1277 1390 1395 1475 2935 3006 3053", "to_the_nearest_spectators_Å": ["H6–H(l) 2.29", "H6–H(l) 2.37", "H3–H(l) 2.37"], "structure_Å": "Al1 0.00 0.00 1.30; C2 0.22 -0.65 3.15; H3 -0.56 -1.40 3.35; H4 1.21 -1.08 3.36; H5 0.06 0.20 3.84; H6 -1.76 -0.03 1.40; Ru(s) 0.26 0.22 -1.25; Al(s) -2.04 -0.18 -0.27; Al(s) 0.66 -2.05 -0.39; Al(s) 2.46 0.72 -0.05; Al(s) -0.23 2.43 -0.38; H(l) -3.19 -1.57 2.33; H(l) -3.60 1.10 2.39; H(l) -1.38 -3.40 2.38"}, "run_times": ["a search for a fragment's layers with the learned potential PET-MAD (140 atoms): 3,608 s on 16 vCPUs (AMD EPYC).", "anneals by molecular dynamics, and relaxations with a learned potential, and not DFT (112 atoms): 121 s on one shared H100.", "relaxations with a learned potential, and not DFT, 2 runs (112 to 118 atoms): 1 s each on one shared H100.", "rev-vdW-DF2 relaxation of a slab in our DFT code, 7 runs (112 to 118 atoms): 61 to 442 s each on 16 vCPUs (AMD EPYC, Intel Xeon).", "rev-vdW-DF2 single point on a slab in our DFT code, with a search for lower electronic states, 3 runs (112 to 118 atoms): 34 to 476 s each on 16 vCPUs (AMD EPYC, Intel Xeon).", "a search for a fragment's poses with the learned potential PET-MAD (90 atoms): 151 s on 16 vCPUs (AMD EPYC).", "a search for a fragment's poses among spectators with the learned potential PET-MAD (118 atoms): 592 s on 16 vCPUs (AMD EPYC).", "r²SCAN+rVV10 single point on a slab in our DFT code, with a search for lower electronic states, 2 runs (112 to 118 atoms): 115 to 257 s each on 16 vCPUs (AMD EPYC, Intel Xeon).", "optB88-vdW single point on a slab in our DFT code, with a search for lower electronic states, 2 runs (112 to 118 atoms): 48 to 53 s each on 16 vCPUs (AMD EPYC).", "RPBE single point on a slab in our DFT code, with a search for lower electronic states, 2 runs (112 to 118 atoms): 37 to 54 s each on 16 vCPUs (AMD EPYC, Intel Xeon).", "rev-vdW-DF2 force constants of an adsorbate by finite differences in our DFT code (118 atoms): 637 s on 16 vCPUs (AMD EPYC)."]}